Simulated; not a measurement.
{"formula": "BaSrZn4", "space_group": "Immm", "property": "vacancy", "of": {"defect": "Sr vacancy", "charge": 0}, "method": {"name": "r²SCAN supercell, relaxed in a fixed cell", "program": "dft", "known_error": "In 25 pure metals the vacancy's energy was 0.3 eV from the measured one on average and up to 1.1 eV off; no alloy or metallic compound was checked, and of magnetic compounds only two oxides, whose O vacancies were 0.3 and 0.9 eV too high."}, "notes": ["It is in a supercell of 48 atoms that repeats every 11.9 Å.", "Its cell was run without spin, so no moment was looked for.", "In the compound the chemical potential of Sr is at most its element's, and wherever it is lower, the vacancy costs less by as much."], "structure": {"cell": {"a": 4.556, "b": 7.831, "c": 8.962}, "sites": [["Ba", "2a", 0, 0, 0], ["Sr", "2c", 0.5, 0.5, 0], ["Zn", "8l", 0, 0.334, 0.2449]], "relaxed_in": "r²SCAN", "starting_structure": "a calculated one from the Alexandria database"}, "values": {"formation_energy_with_its_atom_put_in_its_element_eV": 2.59, "the_same_with_no_atom_moved_eV": 2.71, "element_as": "fcc Sr (space group Fm-3m, ferromagnetic in r²SCAN, unlike the real metal; the moments lower that metal by about 8 meV per Sr atom)", "change_of_net_moment_muB": null}, "ground_state": {"method": "r²SCAN", "program": "dft", "energy_above_hull_meV_per_atom": 18, "magnetic_order": "none"}, "notes_on_the_results": {"notes": ["Relaxing moves the nearest atoms: 12 Zn by 0.08 Å outwards on average.", "A learned potential (PET-OMat) gave DFT its first guess. It also pushed the atoms around this vacancy to look for other minima, and the lowest that it reached in that way led DFT to a higher form. Also relaxed: the same site from a pushed guess, 0.09 eV higher (its largest move is Zn's 2.35 Å and its shortest new contact is Zn–Zn at 2.72 Å)."]}, "run_times": {"this_property": ["The learned potential PET-OMat, relaxations of a supercell with a vacancy (47 atoms, 1 defect position): 34 s on 16 vCPUs (Intel Xeon).", "r²SCAN relaxation in a fixed cell, 3 runs (16 k-points): from 28 s (48 atoms, 4 steps) to 78 s (47 atoms, 6 steps) on 16 vCPUs (AMD EPYC), summing to 2.3 min.", "r²SCAN single point, 4 runs: from 19 s (47 atoms, 16 k-points) to 3.7 min (47 atoms, 5×5×5 k-mesh) on 16 vCPUs (AMD EPYC), summing to 5.5 min.", "r²SCAN single point (6 atoms, 128 k-points): 18 s on 4 vCPUs (AMD EPYC).", "Together these used 2.3 vCPU-hours.", "Its runs, timed or not, include those on the perfect crystal, but not any shared ones behind its element's energy."]}}